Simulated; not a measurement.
{"material": "amorphous Al₀.₅Hf₀.₅O₁.₂₇N₀.₃₂ on Si", "family": "amorphous insulators on silicon, germanium and other cubic channels", "design": {"channel": "Si", "host": "Hf", "guest": "Al", "share": 0.5, "nitrogen": 0.2}, "what": "band alignment of amorphous Al₀.₅Hf₀.₅O₁.₂₇N₀.₃₂ and Si(001), as the mean of 10 stacks", "method": "A stack is periodic, with two abrupt interfaces on Si(001), and has no native oxide, interlayer, hydrogen or fixed charge. The insulator has just enough extra anions to take the electrons of the faces' cut bonds. The insulator was melted and quenched between the faces by the learned potential PET-MAD, with every mass set to 25 u, under restraints that keep the channel whole, its back bonds free of anions, the anions apart and the film unpolarised. Then r²SCAN relaxed it for up to about eight steps at one k-point, with the channel's inner planes held, and lined up the two sides by the potentials at their atoms. The insulator's edges are medians over 6 cells of the glass alone, which PET-MAD quenched and r²SCAN relaxed. They are from PBE0 with 1/ε∞ of exact exchange, in one snapshot of PET-MAD's zero-point and 300 K vibrations. The channel's edges are HSE06's at r²SCAN's lattice, with the valence edge raised as spin–orbit coupling raises r²SCAN's. The code is our DFT code, but for the channel's lattice and spin–orbit shift and the glass's ε∞, which are VASP's. The optical permittivity is from r²SCAN in VASP.", "check_against_measurements": {"summary": "This method failed its check, against internal photoemission from one group on 12 channels and photoemission from seven groups on silicon. Between channels, a change in the insulator's conduction edge over the channel's valence edge was 0.68 eV off (root mean square), where 0.5 was allowed and predicting no change gives 0.70. A change of insulator was 0.69 eV off for electrons, against 0.64, and 0.87 for holes, against 0.92. Without silica, both were about twice as far off as predicting no change. Against internal photoemission, the conduction edges of insulators other than silica lay 0.5 eV too low on silicon, on average, and 0.5 eV too high on germanium. Barriers for holes were 0.7 eV too high on average, and Al₂O₃'s and HfO₂'s on silicon 0.9 to 2.3 eV too high. Nine of the alloy channels weren't compared, SiGe among them. The channel's gap, which the barrier for electrons subtracts, is unchecked, as are the density, the permittivity and the bonds.", "properties": {}}, "caveats": ["The potential feels no long-range field, and it sets where the ions near the interface end up, and so the interface's dipole. Melting eight pairs again in r²SCAN moved their mean barriers by up to 0.7 eV, and the standard errors leave that out.", "A stack has a gap if r²SCAN gives it over 0.3 eV at its one k-point. The others are averaged in, and the mean is unsound if they are the majority.", "By our own rule, a cell is partly crystallised if its cations' strongest Bragg peak is over half a perfect crystal's. Glassy ones have 0.15 to 0.4 of it, and some lie between.", "The hybrid's gaps of these glasses can miss those of real films by about 2 eV either way. Silica's is 9.9 eV against a measured 8.9 (Afanas'ev and Stesmans, 2000)."], "against_photoemission": "This very pair wasn't compared. In the check's Al₂Hf₂O₇ on Si, the insulator's conduction edge over the channel's valence edge is 0.76 eV below one group's measured value, and the barrier for holes is 1.77 eV above one group's measured value. Nitrogen moves the valence edge, and this design may miss by another amount.", "percent_of_stacks_with_a_gap": 80.0, "channel_gap_ev": 1.117, "values": {"electron_barrier_ev": 1.134, "hole_barrier_ev": 3.261, "insulator_gap_ev": 5.512, "density_g_cm3": 6.585, "optical_permittivity": 3.885}, "standard_errors_of_sampling": {"electron_barrier_ev": 0.133, "hole_barrier_ev": 0.179, "insulator_gap_ev": 0.14, "density_g_cm3": 0.051, "optical_permittivity": 0.02}, "standard_deviation_between_stacks_ev": 0.382, "with_the_glass_edges_from": {"r2scan": {"electron_barrier_ev": 0.577, "hole_barrier_ev": 2.216}, "hse06": {"electron_barrier_ev": 0.858, "hole_barrier_ev": 2.815}, "dielectric_dependent_pbe0_at_rest": {"electron_barrier_ev": 1.239, "hole_barrier_ev": 3.254}}, "partly_crystallised_but_counted_with_the_rest": {"stacks": "0 of 10", "cells_of_the_glass": "0 of 6"}, "definitions": "The barrier for holes is the channel's valence edge less the insulator's, and that for electrons is the insulator's conduction edge less the channel's. By our own rule, the glass's valence edge passes over one filled level for every 20 anions, which in oxides usually puts it 0.2 to 0.7 eV under the highest, and with nitrogen can put it further. Its conduction edge passes over up to as many empty levels that are spread over fewer than ten atoms.", "run_times": ["r²SCAN and HSE06 on the channel's crystal in our DFT code (8 atoms): 26 s on 16 vCPUs (Intel Xeon).", "melt, quench and vibrations of the glass with PET-MAD, 6 runs (114 atoms): 3,104 to 4,281 s each on 4 vCPUs (AMD EPYC).", "r²SCAN relaxation of the glass in our DFT code, 6 runs (114 atoms): 205 to 747 s each on 16 vCPUs (Intel Xeon).", "levels of the glass in our DFT code, once with HSE06 and twice with dielectric-dependent PBE0, 6 runs (114 atoms): 409 to 640 s each on 16 vCPUs (AMD EPYC).", "melt and quench of the insulator on the channel with PET-MAD, 10 runs (227 atoms): 596 to 2,962 s each on 16 vCPUs (AMD EPYC, Intel Xeon).", "r²SCAN relaxation of the stack in our DFT code, 10 runs (227 atoms): 126 to 429 s each on 16 vCPUs (AMD EPYC, Intel Xeon)."]}